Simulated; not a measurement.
{"formula": "Sr2Ag9In3", "space_group": "Cmcm", "property": "orbital make-up of the electronic states", "method": {"name": "r²SCAN, with Löwdin's projections of the states", "program": "our DFT code", "known_error": "In our tests on 61 crystals, our DFT code and VASP agreed within 0.05 eV on a centre and 1 point on a share nine times in ten, but another choice of orbitals often changes a share by 10 to 60% of itself, and typically moves a centre by 0.1 eV, or by 0.3 for an early metal's d and 0.7 for a metal's p."}, "notes": ["Our DFT code projects the states on free atoms' orbitals, made orthogonal by Löwdin's method, and our own script averages over energy, so counts and shares are approximate.", "A shell's centre is the mean energy of the middle 80% of its filled states, over all its element's atoms, and its marks are the means around their 10% and 90% points. Its count includes its share of the bonds, so a formally empty shell has one too.", "Energies are from the Fermi level, and states are counted down to −12 eV, or −17 for In 5s and In 5p. A shell may have gaps between its marks, so its centre is a mean and needn't be a level. Weight in a distant band can pull a mark far out, and the centre too.", "Densities of states are of both spins, and are converged to about 5%, except beside narrow peaks and in dips. Those at the Fermi level are averaged over about 0.1 eV, so beside a steep edge they take in its tail.", "The rest of the states lies in shells that aren't named, such as most elements' outer s, or in no orbital, as between the atoms. Most metals' empty p shells aren't projected on, so their neighbours' counts and shares take in part of that weight.", "The empty d shell of Sr is projected on for the shares, and not for the counts.", "The d shell of Sr is wide enough to take in part of the neighbours' states, so its weight at the Fermi level can be too high.", "These states are calculated without spin–orbit coupling, which would split In 5p."], "values": {"filled_shells": {"Ag 4d": {"electrons_per_atom": 9.8, "centre_eV": -4.98, "lower_mark_eV": -6.0, "upper_mark_eV": -4.1}, "In 5s": {"electrons_per_atom": 1.5, "centre_eV": -5.82, "lower_mark_eV": -7.7, "upper_mark_eV": -1.5}, "In 5p": {"electrons_per_atom": 2.9, "centre_eV": -2.45, "lower_mark_eV": -5.7, "upper_mark_eV": -0.4}}, "states_at_the_fermi_level_per_eV_per_atom": 0.32, "mean_states_per_eV_per_atom_in_ranges_from_the_fermi_level": {"−1.5 to 0 eV": 0.34, "−0.3 to 0 eV": 0.33, "0 to 0.3 eV": 0.36, "0 to 1.5 eV": 0.35}, "shares_at_the_fermi_level_percent": {"In 5p": 40, "Sr 4d": 20, "Ag 4d": 9, "In 5s": 4, "the rest": 28}, "states_at_the_fermi_level_per_eV_per_atom_of_its_element": {"Sr 4d": 0.45, "Ag 4d": 0.043, "In 5s": 0.055, "In 5p": 0.6}}, "structure": {"cell": {"a": 14.358, "b": 8.602, "c": 9.853}, "sites": [["Sr", "8g", 0.1539, 0.1698, 0.25], ["Ag", "4c", 0, 0.8454, 0.25], ["Ag", "8f", 0, 0.3406, 0.0219], ["Ag", "8g", 0.0961, 0.5455, 0.25], ["Ag", "16h", 0.164, 0.1819, 0.5898], ["In", "4a", 0, 0, 0], ["In", "8e", 0.3141, 0, 0]], "relaxed_in": "r²SCAN", "starting_structure": "a calculated one from the Alexandria database"}, "ground_state": {"method": "r²SCAN", "program": "our DFT code", "energy_above_hull_meV_per_atom": 16, "magnetic_order": "none"}, "notes_on_the_results": {"notes": ["Within 1.5 eV of the Fermi level the density of states, per eV and atom and averaged over about 0.1 eV, is highest (0.40) at −0.45 eV. Within 1.5 eV of the Fermi level it is lowest (0.27) at −1.45 eV."]}, "run_times": {"this_property": ["Our DFT code, r²SCAN single point with density of states, 2 runs (28 atoms, 100 k-points, 567-point k-mesh for the density of states): 4.0 to 4.2 min each on 16 vCPUs (Intel Xeon).", "Of these, the runs added for the analysis of the shells (methods run: r²SCAN) used 65 vCPU-minutes.", "Of these, the runs added for the analysis of the Fermi level (methods run: r²SCAN) used 67 vCPU-minutes.", "A calculation may also rest on runs that weren't added for it."]}}